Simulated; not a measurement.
{"formula": "Sc2InGa2", "space_group": "P4/mbm", "property": "electric field gradients and quadrupole couplings", "method": {"name": "r²SCAN", "program": "dft", "known_error": "In our tests on 74 crystals, 83 quadrupole couplings of various elements lay typically 10% from the measured ones, and within 25% four times in five, though small ones can be far off."}, "notes": ["The gradients are for atoms at rest. Vzz is the tensor's principal value of largest size. A coupling is the size of eQVzz/h, for the isotope's tabulated quadrupole moment Q (Stone, IAEA, INDC(NDS)-0833, 2021).", "Spin–orbit coupling is left out, which can move the gradients at and beside In. In our tests it moved some heavy elements' by next to nothing, and Bi's in Bi₂Se₃ by over half."], "caution": "Some of these results are doubtful; see the notes after them.", "structure": {"cell": {"a": 6.944, "c": 4.109}, "sites": [["Sc", "4g", 0.1712, 0.6712, 0], ["In", "2b", 0, 0, 0.5], ["Ga", "4h", 0.3742, 0.8742, 0.5]], "relaxed_in": "r²SCAN", "starting_structure": "a calculated one from the Alexandria database"}, "values": {"sites": {"Sc": {"Vzz_1e21_V_per_m2": -2.65, "asymmetry": 0.82, "isotope": "45Sc", "quadrupole_coupling_size_MHz": 14.1, "highest_NQR_line_MHz": 2.81}, "In": {"Vzz_1e21_V_per_m2": -1.54, "asymmetry": 0.0, "isotope": "115In", "quadrupole_coupling_size_MHz": 28.7, "highest_NQR_line_MHz": 4.78}, "Ga": {"Vzz_1e21_V_per_m2": -6.84, "asymmetry": 0.84, "Vzz_axis": "along c", "isotope": "69Ga", "quadrupole_coupling_size_MHz": 28.3, "highest_NQR_line_MHz": 15.7}}}, "ground_state": {"method": "r²SCAN", "program": "dft", "energy_above_hull_meV_per_atom": 0, "magnetic_order": "none"}, "notes_on_the_results": {"notes": ["By Löwdin's projections, Ga's p orbital along the axis of Vzz holds 1.03 electrons, and the two across it 0.78 each on average. These counts move charge from anions to cations, so they compare only between sites with like neighbours, and to about 0.03 electron. In our tests such counts followed large changes of a gradient, but not always those of about 10%.", "At Sc and In, a coarser mesh of k-points may change the gradient by up to a quarter, or by 0.04 × 10²¹ V/m² where it is small.", "Where the asymmetry is near 1, Vzz's sign and axis say little."]}, "run_times": {"this_property": ["r²SCAN single point with electric field gradients, 2 runs (10 atoms): 10 s (980 k-points) and 19 s (1,960 k-points) on 16 vCPUs (AMD EPYC).", "r²SCAN single point (10 atoms, 432 k-points): 20 s on 4 vCPUs (AMD EPYC).", "Together these used 9.1 vCPU-minutes."]}}